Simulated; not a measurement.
{"formula": "SrRh6Sn3Sb", "space_group": "P-6m2", "property": "vacancy", "of": {"defect": "Sb vacancy", "charge": 0}, "method": {"name": "r²SCAN supercell, relaxed in a fixed cell", "program": "dft", "known_error": "In 25 pure metals the vacancy's energy was 0.3 eV from the measured one on average and up to 1.1 eV off; no alloy or metallic compound was checked, and of magnetic compounds only two oxides, whose O vacancies were 0.3 and 0.9 eV too high."}, "notes": ["It is in a supercell of 66 atoms that repeats every 11.1 Å.", "In the compound the chemical potential of Sb is at most its element's, and wherever it is lower, the vacancy costs less by as much.", "The values leave out spin–orbit coupling."], "structure": {"cell": {"a": 7.587, "c": 4.074}, "sites": [["Sr", "1a", 0, 0, 0], ["Rh", "3j", 0.532, 0.468, 0], ["Rh", "3k", 0.2051, 0.7949, 0.5], ["Sn", "3k", 0.8037, 0.1963, 0.5], ["Sb", "1c", "1/3", "2/3", 0]], "relaxed_in": "r²SCAN", "starting_structure": "a calculated one, made by putting other elements into a structure from the Materials Project or the Crystallography Open Database and relaxing it with the learned potential PET-OMat"}, "values": {"formation_energy_with_its_atom_put_in_its_element_eV": 4.23, "the_same_with_no_atom_moved_eV": 5.34, "element_as": "rhombohedral Sb (space group R-3m)", "change_of_net_moment_muB": 0.0}, "ground_state": {"method": "r²SCAN", "program": "dft", "energy_above_hull_meV_per_atom": 0, "magnetic_order": "none"}, "notes_on_the_results": {"notes": ["Relaxing moves the nearest atoms: 9 Rh by between 0.40 Å inwards and 0.03 Å outwards. The distances that shorten by 0.4 Å or more, to under 3.6 Å, are 3 Rh–Rh from 4.07 to 3.16 Å.", "A learned potential (PET-OMat) gave DFT its first guess, and found no other low minimum by pushing the atoms around this vacancy. From the undistorted crystal, DFT reached the same energy."]}, "run_times": {"this_property": ["The learned potential PET-OMat, relaxations of a supercell with a vacancy (65 atoms, 1 defect position): 40 s on 16 vCPUs (AMD EPYC).", "r²SCAN relaxation in a fixed cell, 3 runs (3×3×3 k-mesh): from 47 s (65 atoms, 5 steps) to 90 s (65 atoms, 7 steps) on 16 vCPUs, summing to 3.1 min.", "r²SCAN single point, 7 runs: from 63 s (11 atoms, 1,050 k-points) to 3.4 min (65 atoms, 3×3×3 k-mesh, spin-polarised) on 16 vCPUs, summing to 14 min.", "r²SCAN single point (11 atoms, 162 k-points): 19 s on 4 vCPUs (Intel Xeon).", "Together these used 4.8 vCPU-hours.", "Its runs, timed or not, include those on the perfect crystal, but not any shared ones behind its element's energy."]}}